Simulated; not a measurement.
{"formula": "SnO2", "space_group": "P4_2/mnm", "property": "point defect", "of": {"defect": "interstitial C"}, "method": {"name": "HSE06 supercell at one k-point, with the atoms relaxed from where r²SCAN left them after a search in PBEsol, and corrected for its size, with r²SCAN's changes of energy in a larger supercell of 144 atoms", "program": "VASP 6.6.1, with our DFT code for the band gap and the permittivities, and pydefect 0.10.1 for the correction", "known_error": "This sort of defect wasn't checked systematically, but donors' levels deeper than 0.1 eV were 0.3 eV from measured ones on average, and anion vacancies' 0.5 eV; those tests had no larger supercell and no relaxation in the hybrid. This method failed a later check on impurities of many sorts, though it would have passed without the cases in Ge. It missed 11 of 52 measured levels, and we allowed at most a fifth. With each missed one put at a band edge, it was off by 17% of the gap on average, and a guess of mid-gap by 24%. That leaves out 54 more, which it hadn't settled or hadn't been run for. Of the 33 in hosts other than Ge it missed 2, and was off by 9%, against that guess's 24%."}, "notes": ["Charges from +4 to 0 were calculated, in a supercell of 72 atoms whose images lie 9.5 Å apart. There, at one mean-value k-point, away from Γ, VASP relaxed 23 defect structures with PBEsol, and then, with r²SCAN, the best at each charge that the defect held. A relaxation stops, often at its first step in the second functional, once it is predicted to gain under 4 meV more in the first or 8 meV in the second, and that gain is counted. One that runs out of steps may have up to 50 meV left. The size correction (after Kumagai and Oba) uses a static permittivity of 9.6 to 11.9 by axis.", "Only its likeliest places were calculated, so a lower one may have been missed. Only the nearest neighbours are listed, so longer bonds may be left out.", "The remaining notes are on the crystal's structure and ground state.", "The gap of an oxide of Zn, Cd, In or tetravalent Sn in r²SCAN is often half the real one."], "caution": "Some of these results are doubtful; see the notes after them.", "values": {"host_band_gap_eV": 2.84, "stable_charges": null, "transition_levels": [{"charges": "+4/+2", "above_valence_band_eV": null, "below_conduction_band_eV": null}, {"charges": "+2/+1", "above_valence_band_eV": null, "below_conduction_band_eV": null}, {"charges": "+1/0", "above_valence_band_eV": null, "below_conduction_band_eV": null}]}, "structure": {"cell": {"a": 4.76, "c": 3.201}, "sites": [["Sn", "2a", 0, 0, 0], ["O", "4f", 0.3059, 0.3059, 0]], "relaxed_in": "r²SCAN", "starting_structure": "a measured one from the Crystallography Open Database"}, "ground_state": {"method": "r²SCAN", "program": "our DFT code", "energy_above_hull_meV_per_atom": 0, "magnetic_order": "none"}, "notes_on_the_results": {"notes": ["VASP then relaxed the perfect cell and five of the defect's structures in HSE06, on the same lattice. The perfect cell's atoms hardly moved. The valence-band top is the perfect cell's highest level, moved by r²SCAN's step from its k-point to the true top, and the gap of 2.8 eV is HSE06's by our DFT code. These values leave out spin–orbit coupling, which hardly changes the ground state's gap.", "With r²SCAN, VASP also relaxed the states that are stable or nearly so in a larger supercell, of 144 atoms whose images lie 13.5 Å apart, and corrected them likewise. That changed their energies by +0.08 eV at +4 and +0.09 eV at +2. HSE06 wasn't run in that cell, and its energies at those charges are given the same changes.", "As the Fermi level rises through the gap, the defect's charge seems to go from +4 to +2, then +1, then 0. (+4/+2) isn't settled: at a charge of +3, the search for a trapped electron found only one that has at most a quarter of its orbital on any one atom, and whose depth this method can't give. Such a carrier can still be a small polaron that one atom shares with its neighbours. By r²SCAN or r²SCAN+rVV10, with the self-interaction taken out, most that we examined had over two thirds of their orbital on seven atoms. Whatever that state's energy, the charges +4 and +2 cross 2.28 eV above the valence-band top and 0.56 eV below the conduction-band bottom. The charge of +2 may not be stable at all, since the state at a charge of +3 may lie lower. (+2/+1) is shallow: no deeper state of its electron was found, and a hydrogen-like model with a calculated band mass of 0.22 free-electron masses binds it by roughly 0.099 eV. (+1/0) is shallow: no deeper state of its electron was found, and a hydrogen-like model with a calculated band mass of 0.22 free-electron masses binds it by roughly 0.025 eV. No negative state was found to be stable in the gap.", "Counting from the valence-band top, the study from r²SCAN's energies, in the same gap, has (+4/+2) unsettled at 2.25 eV; (+2/+1) shallow, about 0.099 eV from the conduction-band bottom by a hydrogen-like model; (+1/0) shallow, about 0.025 eV from the conduction-band bottom by a hydrogen-like model.", "At a charge of +2, it has 3 O at 1.42 Å, and one Sn atom has moved 1.2 Å away from it. At a charge of +4, it has 3 O at 1.30 Å, and one Sn atom has moved 1.8 Å away from it.", "At a charge of 0 it can rearrange, but the best such structure that was found misses being stable by 0.63 eV where it comes nearest: it has 1 O at 1.23 Å, and one O atom has moved 1.0 Å away from it.", "The defect's own relaxation in HSE06 gained 0.05 eV at +4, 0.03 eV at +2, 0.02 eV at +1 and 0.02 eV at 0.", "No run was made at a negative charge, since the search stops where PBEsol shows no level of the defect's own for more electrons, so such a state isn't ruled out.", "These further numbers aren't settled. Another state at a charge of +1 isn't counted, since some of the charge is in a band. If it is counted, then by HSE06's own states, at +4, +2, +1 and 0, (+2/+1) lies 0.34 eV inside the conduction band. The energy of an electron in a wide orbital depends on the cell. At its one k-point, the perfect crystal's lowest empty level lies 1.02 eV above the conduction-band bottom, and the electron gains up to 0.15 eV by exchange with itself.", "HSE06 often makes so wide a gap too narrow, by a few tenths of an eV or, in the widest, by over 2 eV, so levels may lie further from one edge or both than is given, and one just inside the true gap may be missed.", "This defect has settled charges or levels only in r²SCAN, so no other functional confirms them.", "Across a series of dopants between the atoms in this crystal, r²SCAN and HSE06 agree on the trend of the levels that both give as values. Among 9 dopants, 13 pairs of those levels have the same charges and lie at least 5% of the gap apart in some functional, and both put 13 of these pairs in the same order. That leaves out any level that one of them doesn't settle, on which they may agree less. On whether a dopant can turn positive, negative, both or neither anywhere in the gap, they agree for 8 of the 8 whose stable charges both give. DD-RSH-CAM has too few of those levels to be compared."]}, "run_times": {"this_property": ["Our DFT code, r²SCAN single point (6 atoms, 175 k-points): 2 s on 4 vCPUs (AMD EPYC).", "Our DFT code, HSE06 single point (6 atoms, 175 k-points): 9 s on 16 vCPUs (AMD EPYC).", "Our DFT code, r²SCAN single point with band energies (6 atoms, 250 k-points, bands at 4 k-points): 5 s on 4 vCPUs (AMD EPYC).", "Our DFT code, r²SCAN DFPT Γ-point phonons, permittivity and Born charges with their ground state (6 atoms, 192 k-points, further k-points of its own for the field's response): 4 s on one H100 GPU.", "pydefect, finite-size charge corrections, 28 runs: 2 to 4 s each on 4 vCPUs (AMD EPYC), summing to 67 s.", "Its runs, timed or not, include those on the perfect crystal, and the semilocal search for the defect's structures."]}}